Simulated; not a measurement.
{"material": "amorphous Ca₀.₉B₀.₁O₁.₀₅ on GaN", "family": "amorphous insulators on GaN and silicon carbide", "design": {"channel": "GaN", "host": "Ca", "guest": "B", "share": 0.1, "nitrogen": 0}, "what": "one periodic stack of amorphous Ca₀.₉B₀.₁O₁.₀₅ and GaN(0001), with two interfaces", "formula": "Ca53Ga120B6H18N120O71", "method": "Quenched from the melt with the learned potential PET-MAD, and partly relaxed in r²SCAN with the channel's inner planes held. The barriers use this stack's line-up, HSE06 edges for the channel, and dielectric-dependent PBE0 edges for the vibrating glass. The channel is two mirrored halves, whose backs are capped with hydrogen and face each other across a gap.", "check_against_measurements": {"summary": "Barriers for holes were compared with 18 photoemission values from three groups, mostly of simple oxides on GaN. A change of insulator within one group's values was 0.63 eV off, against 1.03 eV for predicting no change, but among the metal oxides alone it was hardly better than predicting no change. Barriers for electrons failed the same check (1.6 eV off, no better than no change), and oxynitrides, the interface's own dipole and the other properties are unchecked.", "properties": {"barrier for holes": {"bar": "missed, with an error in a change of 0.63 eV, where 0.5 was allowed and predicting no change gives 1.03", "least_change_taken_as_resolved": "0.65 eV"}}, "failed": {"barrier for electrons": "an error in a change of 1.63 eV, against a bar of 0.50 and 1.60 for predicting no change"}}, "known_limit": "Against 12 measured cases on GaN and SiC, ten of this method's conduction edges were within about 0.8 eV, as often high as low. MgO's was about 3 eV too low, and that of an oxide of Al and Ti 1.5 eV too high. So a change in the barrier for electrons between insulators was no better than predicting none.", "caveats": ["By our own rule, a cell is partly crystallised if its cations' strongest Bragg peak is over half a perfect crystal's. Glassy ones have 0.15 to 0.4 of it, and some lie between.", "The hybrid's gaps of these glasses can miss those of real films by about 2 eV either way. Silica's is 9.9 eV against a measured 8.9 (Afanas'ev and Stesmans, 2000), and MgO's barriers on GaN are 2.3 eV for holes and 0.1 for electrons, against a measured 1.2 and 2.8 (Supardan and colleagues, 2019)."], "quench_ps": 13.8, "partly_crystallised": false, "strongest_bragg_peak_of_the_cations": 0.451, "barriers_ev": {"electrons": 1.109, "holes": 0.933}, "r2scan_gap_at_one_k_point_ev": 2.035, "largest_force_left_ev_angstrom": 0.296, "structure_from_learned_potential": {"lattice_angstrom": [[9.567, 5.524, 0.0], [-9.567, 5.524, 0.0], [0.0, 0.0, 55.23]], "sites_fractional": [["Ga", 0.0089, 0.5097, 0.5102], ["Ga", 0.1745, 0.8427, 0.5041], ["Ga", 0.0039, 0.0013, 0.5058], ["Ga", 0.16, 0.3228, 0.5103], ["Ga", 0.3386, 0.6607, 0.5098], ["Ga", 0.3463, 0.1777, 0.5097], ["Ga", 0.5167, 0.5107, 0.5093], ["Ga", 0.674, 0.8435, 0.5091], ["Ga", 0.4932, 0.9884, 0.5099], ["Ga", 0.6724, 0.3307, 0.5101], ["Ga", 0.8365, 0.6665, 0.5055], ["Ga", 0.8365, 0.1726, 0.5009], ["N", 0.1756, 0.6724, 0.4968], ["N", 0.3419, 0.0101, 0.496], ["N", 0.1731, 0.1664, 0.4969], ["N", 0.3344, 0.4909, 0.4983], ["N", 0.5021, 0.829, 0.4968], ["N", 0.5124, 0.341, 0.4969], ["N", 0.6768, 0.68, 0.4956], ["N", 0.8406, 0.0067, 0.4955], ["N", 0.662, 0.1585, 0.4965], ["N", 0.8379, 0.4989, 0.497], ["N", 0.0026, 0.8349, 0.494], ["N", 0.0046, 0.3412, 0.4963], ["Ga", 0.1682, 0.6667, 0.4613], ["Ga", 0.3356, 0.0028, 0.4609], ["Ga", 0.1688, 0.1675, 0.4613], ["Ga", 0.334, 0.4987, 0.4622], ["Ga", 0.4998, 0.8325, 0.4616], ["Ga", 0.5017, 0.3347, 0.4618], ["Ga", 0.6672, 0.6681, 0.4608], ["Ga", 0.8334, 0.9983, 0.4599], ["Ga", 0.6631, 0.1655, 0.4607], ["Ga", 0.8338, 0.4989, 0.4615], ["Ga", 0.9999, 0.8332, 0.4596], ["Ga", 0.0034, 0.337, 0.4605], ["N", 0.0, 0.5, 0.4494], ["N", 0.1667, 0.8333, 0.4494], ["N", 0.0, 0.0, 0.4494], ["N", 0.1667, 0.3333, 0.4494], ["N", 0.3333, 0.6667, 0.4494], ["N", 0.3333, 0.1667, 0.4494], ["N", 0.5, 0.5, 0.4494], ["N", 0.6667, 0.8333, 0.4494], ["N", 0.5, 0.0, 0.4494], ["N", 0.6667, 0.3333, 0.4494], ["N", 0.8333, 0.6667, 0.4494], ["N", 0.8333, 0.1667, 0.4494], ["Ga", 0.0, 0.5, 0.414], ["Ga", 0.1667, 0.8333, 0.414], ["Ga", 0.0, 0.0, 0.414], ["Ga", 0.1667, 0.3333, 0.414], ["Ga", 0.3333, 0.6667, 0.414], ["Ga", 0.3333, 0.1667, 0.414], ["Ga", 0.5, 0.5, 0.414], ["Ga", 0.6667, 0.8333, 0.414], ["Ga", 0.5, 0.0, 0.414], ["Ga", 0.6667, 0.3333, 0.414], ["Ga", 0.8333, 0.6667, 0.414], ["Ga", 0.8333, 0.1667, 0.414], ["N", 0.1667, 0.6667, 0.4024], ["N", 0.3333, 1.0, 0.4024], ["N", 0.1667, 0.1667, 0.4024], ["N", 0.3333, 0.5, 0.4024], ["N", 0.5, 0.8333, 0.4024], ["N", 0.5, 0.3333, 0.4024], ["N", 0.6667, 0.6667, 0.4024], ["N", 0.8333, 1.0, 0.4024], ["N", 0.6667, 0.1667, 0.4024], ["N", 0.8333, 0.5, 0.4024], ["N", 0.0, 0.8333, 0.4024], ["N", 1.0, 0.3333, 0.4024], ["Ga", 0.1667, 0.6667, 0.3669], ["Ga", 0.3333, 1.0, 0.3669], ["Ga", 0.1667, 0.1667, 0.3669], ["Ga", 0.3333, 0.5, 0.3669], ["Ga", 0.5, 0.8333, 0.3669], ["Ga", 0.5, 0.3333, 0.3669], ["Ga", 0.6667, 0.6667, 0.3669], ["Ga", 0.8333, 1.0, 0.3669], ["Ga", 0.6667, 0.1667, 0.3669], ["Ga", 0.8333, 0.5, 0.3669], ["Ga", 0.0, 0.8333, 0.3669], ["Ga", 1.0, 0.3333, 0.3669], ["N", 0.0, 0.5, 0.3554], ["N", 0.1667, 0.8333, 0.3554], ["N", 0.0, 0.0, 0.3554], ["N", 0.1667, 0.3333, 0.3554], ["N", 0.3333, 0.6667, 0.3554], ["N", 0.3333, 0.1667, 0.3554], ["N", 0.5, 0.5, 0.3554], ["N", 0.6667, 0.8333, 0.3554], ["N", 0.5, 0.0, 0.3554], ["N", 0.6667, 0.3333, 0.3554], ["N", 0.8333, 0.6667, 0.3554], ["N", 0.8333, 0.1667, 0.3554], ["Ga", 0.0, 0.5, 0.3199], ["Ga", 0.1667, 0.8333, 0.3199], ["Ga", 0.0, 0.0, 0.3199], ["Ga", 0.1667, 0.3333, 0.3199], ["Ga", 0.3333, 0.6667, 0.3199], ["Ga", 0.3333, 0.1667, 0.3199], ["Ga", 0.5, 0.5, 0.3199], ["Ga", 0.6667, 0.8333, 0.3199], ["Ga", 0.5, 0.0, 0.3199], ["Ga", 0.6667, 0.3333, 0.3199], ["Ga", 0.8333, 0.6667, 0.3199], ["Ga", 0.8333, 0.1667, 0.3199], ["N", 0.1667, 0.6667, 0.3083], ["N", 0.3333, 1.0, 0.3083], ["N", 0.1667, 0.1667, 0.3083], ["N", 0.3333, 0.5, 0.3083], ["N", 0.5, 0.8333, 0.3083], ["N", 0.5, 0.3333, 0.3083], ["N", 0.6667, 0.6667, 0.3083], ["N", 0.8333, 1.0, 0.3083], ["N", 0.6667, 0.1667, 0.3083], ["N", 0.8333, 0.5, 0.3083], ["N", 0.0, 0.8333, 0.3083], ["N", 1.0, 0.3333, 0.3083], ["H", 0.3333, 1.0, 0.2899], ["H", 0.1667, 0.1667, 0.2899], ["H", 0.3333, 0.5, 0.2899], ["H", 0.5, 0.8333, 0.2899], ["H", 0.6667, 0.6667, 0.2899], ["H", 0.6667, 0.1667, 0.2899], ["H", 0.8333, 0.5, 0.2899], ["H", 0.0, 0.8333, 0.2899], ["H", 1.0, 0.3333, 0.2899], ["Ga", 0.9986, 0.4966, 0.0071], ["Ga", 0.1608, 0.8295, 0.0016], ["Ga", 0.9995, 0.9994, 0.9987], ["Ga", 0.1701, 0.3384, 0.9981], ["Ga", 0.3366, 0.6658, 0.0015], ["Ga", 0.3301, 0.1661, 0.9983], ["Ga", 0.5062, 0.5008, 0.9979], ["Ga", 0.668, 0.8366, 0.0012], ["Ga", 0.5001, 0.9996, 0.002], ["Ga", 0.6639, 0.3256, 0.9969], ["Ga", 0.8406, 0.6672, 0.9993], ["Ga", 0.836, 0.1667, 0.9973], ["N", 0.1679, 0.6644, 0.0122], ["N", 0.3306, 0.9973, 0.0111], ["N", 0.1656, 0.1693, 0.0107], ["N", 0.3384, 0.5005, 0.0113], ["N", 0.5002, 0.8331, 0.0133], ["N", 0.5007, 0.331, 0.0105], ["N", 0.6732, 0.6694, 0.0104], ["N", 0.8341, 0.0025, 0.0114], ["N", 0.6687, 0.1645, 0.0112], ["N", 0.8296, 0.4955, 0.0112], ["N", 0.9991, 0.8333, 0.0126], ["N", 0.0012, 0.3314, 0.0119], ["Ga", 0.1687, 0.668, 0.0481], ["Ga", 0.3333, 0.0008, 0.0469], ["Ga", 0.1667, 0.1669, 0.0461], ["Ga", 0.3342, 0.499, 0.0466], ["Ga", 0.5007, 0.8337, 0.0479], ["Ga", 0.5, 0.3328, 0.0459], ["Ga", 0.6671, 0.6666, 0.0464], ["Ga", 0.834, 0.0009, 0.0465], ["Ga", 0.6681, 0.1674, 0.0465], ["Ga", 0.8299, 0.499, 0.0473], ["Ga", 0.9991, 0.8339, 0.0473], ["Ga", 0.0002, 0.3301, 0.0475], ["N", 0.0, 0.5, 0.0586], ["N", 0.1667, 0.8333, 0.0586], ["N", 0.0, 0.0, 0.0586], ["N", 0.1667, 0.3333, 0.0586], ["N", 0.3333, 0.6667, 0.0586], ["N", 0.3333, 0.1667, 0.0586], ["N", 0.5, 0.5, 0.0586], ["N", 0.6667, 0.8333, 0.0586], ["N", 0.5, 0.0, 0.0586], ["N", 0.6667, 0.3333, 0.0586], ["N", 0.8333, 0.6667, 0.0586], ["N", 0.8333, 0.1667, 0.0586], ["Ga", 0.0, 0.5, 0.094], ["Ga", 0.1667, 0.8333, 0.094], ["Ga", 0.0, 0.0, 0.094], ["Ga", 0.1667, 0.3333, 0.094], ["Ga", 0.3333, 0.6667, 0.094], ["Ga", 0.3333, 0.1667, 0.094], ["Ga", 0.5, 0.5, 0.094], ["Ga", 0.6667, 0.8333, 0.094], ["Ga", 0.5, 0.0, 0.094], ["Ga", 0.6667, 0.3333, 0.094], ["Ga", 0.8333, 0.6667, 0.094], ["Ga", 0.8333, 0.1667, 0.094], ["N", 0.1667, 0.6667, 0.1056], ["N", 0.3333, 1.0, 0.1056], ["N", 0.1667, 0.1667, 0.1056], ["N", 0.3333, 0.5, 0.1056], ["N", 0.5, 0.8333, 0.1056], ["N", 0.5, 0.3333, 0.1056], ["N", 0.6667, 0.6667, 0.1056], ["N", 0.8333, 1.0, 0.1056], ["N", 0.6667, 0.1667, 0.1056], ["N", 0.8333, 0.5, 0.1056], ["N", 0.0, 0.8333, 0.1056], ["N", 1.0, 0.3333, 0.1056], ["Ga", 0.1667, 0.6667, 0.1411], ["Ga", 0.3333, 1.0, 0.1411], ["Ga", 0.1667, 0.1667, 0.1411], ["Ga", 0.3333, 0.5, 0.1411], ["Ga", 0.5, 0.8333, 0.1411], ["Ga", 0.5, 0.3333, 0.1411], ["Ga", 0.6667, 0.6667, 0.1411], ["Ga", 0.8333, 1.0, 0.1411], ["Ga", 0.6667, 0.1667, 0.1411], ["Ga", 0.8333, 0.5, 0.1411], ["Ga", 0.0, 0.8333, 0.1411], ["Ga", 1.0, 0.3333, 0.1411], ["N", 0.0, 0.5, 0.1527], ["N", 0.1667, 0.8333, 0.1527], ["N", 0.0, 0.0, 0.1527], ["N", 0.1667, 0.3333, 0.1527], ["N", 0.3333, 0.6667, 0.1527], ["N", 0.3333, 0.1667, 0.1527], ["N", 0.5, 0.5, 0.1527], ["N", 0.6667, 0.8333, 0.1527], ["N", 0.5, 0.0, 0.1527], ["N", 0.6667, 0.3333, 0.1527], ["N", 0.8333, 0.6667, 0.1527], ["N", 0.8333, 0.1667, 0.1527], ["Ga", 0.0, 0.5, 0.1881], ["Ga", 0.1667, 0.8333, 0.1881], ["Ga", 0.0, 0.0, 0.1881], ["Ga", 0.1667, 0.3333, 0.1881], ["Ga", 0.3333, 0.6667, 0.1881], ["Ga", 0.3333, 0.1667, 0.1881], ["Ga", 0.5, 0.5, 0.1881], ["Ga", 0.6667, 0.8333, 0.1881], ["Ga", 0.5, 0.0, 0.1881], ["Ga", 0.6667, 0.3333, 0.1881], ["Ga", 0.8333, 0.6667, 0.1881], ["Ga", 0.8333, 0.1667, 0.1881], ["N", 0.1667, 0.6667, 0.1997], ["N", 0.3333, 1.0, 0.1997], ["N", 0.1667, 0.1667, 0.1997], ["N", 0.3333, 0.5, 0.1997], ["N", 0.5, 0.8333, 0.1997], ["N", 0.5, 0.3333, 0.1997], ["N", 0.6667, 0.6667, 0.1997], ["N", 0.8333, 1.0, 0.1997], ["N", 0.6667, 0.1667, 0.1997], ["N", 0.8333, 0.5, 0.1997], ["N", 0.0, 0.8333, 0.1997], ["N", 1.0, 0.3333, 0.1997], ["H", 0.3333, 1.0, 0.2182], ["H", 0.1667, 0.1667, 0.2182], ["H", 0.3333, 0.5, 0.2182], ["H", 0.5, 0.8333, 0.2182], ["H", 0.6667, 0.6667, 0.2182], ["H", 0.6667, 0.1667, 0.2182], ["H", 0.8333, 0.5, 0.2182], ["H", 0.0, 0.8333, 0.2182], ["H", 1.0, 0.3333, 0.2182], ["O", 0.8434, 0.809, 0.6378], ["O", 0.077, 0.5429, 0.6883], ["O", 0.9537, 0.0324, 0.5894], ["O", 0.9389, 0.9601, 0.9117], ["Ca", 0.6642, 0.1253, 0.9434], ["O", 0.4431, 0.9436, 0.5418], ["O", 0.7486, 0.6038, 0.6886], ["O", 0.0553, 0.9241, 0.6842], ["O", 0.9031, 0.7006, 0.5387], ["O", 0.3244, 0.4256, 0.7365], ["O", 0.0276, 0.2823, 0.9138], ["Ca", 0.604, 0.3398, 0.66], ["Ca", 0.2294, 0.407, 0.8928], ["O", 0.1976, 0.2243, 0.8662], ["Ca", 0.0682, 0.2453, 0.6119], ["O", 0.6135, 0.6931, 0.592], ["B", 0.0089, 0.6818, 0.9574], ["Ca", 0.4949, 0.1061, 0.7124], ["O", 0.7419, 0.9231, 0.6867], ["Ca", 0.0965, 0.1672, 0.9426], ["Ca", 0.625, 0.699, 0.6601], ["Ca", 0.7609, 0.7528, 0.5604], ["Ca", 0.507, 0.1359, 0.5634], ["O", 0.4878, 0.1507, 0.9182], ["Ca", 0.2952, 0.9608, 0.9479], ["O", 0.2903, 0.6977, 0.5926], ["O", 0.3674, 0.7401, 0.8579], ["Ca", 0.8518, 0.1107, 0.5622], ["O", 0.8465, 0.1394, 0.638], ["O", 0.5366, 0.9677, 0.91], ["O", 0.6152, 0.356, 0.5923], ["Ca", 0.5132, 0.4931, 0.7075], ["Ca", 0.9782, 0.356, 0.6594], ["O", 0.6247, 0.6962, 0.7296], ["O", 0.5247, 0.5109, 0.9654], ["O", 0.848, 0.4734, 0.6463], ["O", 0.2816, 0.2315, 0.7944], ["Ca", 0.3688, 0.0962, 0.7794], ["Ca", 0.9716, 0.1284, 0.8836], ["Ca", 0.9985, 0.3913, 0.9448], ["Ca", 0.2203, 0.7511, 0.5573], ["Ca", 0.1676, 0.1241, 0.5633], ["O", 0.9803, 0.945, 0.5396], ["O", 0.5158, 0.4733, 0.6397], ["B", 0.275, 0.5995, 0.8517], ["O", 0.6569, 0.2955, 0.9647], ["O", 0.6191, 0.0161, 0.7316], ["O", 0.085, 0.2541, 0.6841], ["O", 0.954, 0.357, 0.5904], ["Ca", 0.5414, 0.7908, 0.8898], ["Ca", 0.3894, 0.2294, 0.6136], ["O", 0.3782, 0.7068, 0.9682], ["Ca", 0.8544, 0.4745, 0.6935], ["O", 0.1479, 0.8753, 0.5374], ["Ca", 0.8357, 0.1205, 0.7114], ["Ca", 0.7362, 0.2386, 0.6115], ["Ca", 0.0616, 0.9032, 0.6093], ["Ca", 0.2901, 0.699, 0.6641], ["Ca", 0.3646, 0.5271, 0.9441], ["Ca", 0.7249, 0.5762, 0.6138], ["B", 0.0109, 0.8379, 0.5387], ["Ca", 0.9584, 0.7219, 0.6602], ["O", 0.304, 0.9377, 0.904], ["O", 0.405, 0.2515, 0.6854], ["O", 0.6305, 0.8481, 0.9672], ["B", 0.4481, 0.018, 0.9091], ["O", 0.8801, 0.6609, 0.9662], ["O", 0.5083, 0.1314, 0.6382], ["O", 0.694, 0.3023, 0.5418], ["B", 0.8095, 0.8789, 0.9], ["O", 0.3685, 0.213, 0.5426], ["O", 0.4593, 0.9764, 0.7943], ["O", 0.3273, 0.1218, 0.7406], ["O", 0.7254, 0.2436, 0.6898], ["O", 0.406, 0.5902, 0.6859], ["Ca", 0.8414, 0.8235, 0.7107], ["Ca", 0.4955, 0.5861, 0.7611], ["Ca", 0.1777, 0.1199, 0.707], ["O", 0.1689, 0.3726, 0.9658], ["O", 0.0236, 0.6091, 0.9394], ["Ca", 0.1972, 0.4545, 0.7068], ["O", 0.7034, 0.8973, 0.5414], ["Ca", 0.8509, 0.4764, 0.5654], ["O", 0.305, 0.5456, 0.8314], ["Ca", 0.3044, 0.1546, 0.8934], ["O", 0.2804, 0.3488, 0.5889], ["O", 0.5257, 0.7475, 0.7852], ["Ca", 0.2505, 0.3187, 0.8283], ["O", 0.9799, 0.9798, 0.9666], ["O", 0.6356, 0.0309, 0.5889], ["O", 0.9383, 0.6697, 0.5937], ["O", 0.8564, 0.1921, 0.9649], ["O", 0.3352, 0.6398, 0.5427], ["O", 0.2896, 0.0289, 0.5913], ["Ca", 0.5348, 0.8175, 0.7086], ["Ca", 0.4171, 0.78, 0.8147], ["Ca", 0.2856, 0.0133, 0.6622], ["O", 0.3457, 0.6216, 0.9095], ["Ca", 0.513, 0.8127, 0.5646], ["O", 0.1834, 0.4689, 0.6372], ["Ca", 0.1627, 0.449, 0.5641], ["O", 0.3143, 0.3053, 0.9198], ["O", 0.7788, 0.926, 0.8789], ["Ca", 0.4811, 0.4134, 0.5666], ["Ca", 0.3981, 0.5868, 0.6133], ["O", 0.0856, 0.2558, 0.5411], ["O", 0.7039, 0.7622, 0.911], ["Ca", 0.8057, 0.8059, 0.9469], ["O", 0.1613, 0.5228, 0.8661], ["B", 0.499, 0.8336, 0.9665], ["Ca", 0.4945, 0.3216, 0.9447], ["Ca", 0.6047, 0.9538, 0.7698], ["Ca", 0.735, 0.9165, 0.6131], ["O", 0.0389, 0.5305, 0.5428], ["Ca", 0.9627, 0.033, 0.66], ["O", 0.4868, 0.9551, 0.9673], ["O", 0.1809, 0.1386, 0.6374], ["Ca", 0.0703, 0.5856, 0.614], ["O", 0.1774, 0.8042, 0.6394], ["O", 0.131, 0.7883, 0.9687], ["O", 0.3144, 0.1454, 0.9655], ["O", 0.593, 0.5644, 0.5396], ["O", 0.5169, 0.8084, 0.6387], ["O", 0.4186, 0.9218, 0.6851], ["Ca", 0.6224, 0.0284, 0.6612], ["Ca", 0.2936, 0.3529, 0.6592], ["Ca", 0.2167, 0.6977, 0.8941], ["Ca", 0.3937, 0.9135, 0.6133], ["Ca", 0.2004, 0.2204, 0.7561], ["O", 0.9961, 0.0827, 0.7318]]}, "structure_after_r2scan": {"lattice_angstrom": [[9.567, 5.524, 0.0], [-9.567, 5.524, 0.0], [0.0, 0.0, 55.23]], "sites_fractional": [["Ga", 0.0006, 0.5067, 0.5102], ["Ga", 0.1685, 0.8421, 0.5044], ["Ga", 0.9975, 0.9996, 0.506], ["Ga", 0.1552, 0.3228, 0.5101], ["Ga", 0.3315, 0.6572, 0.5102], ["Ga", 0.3372, 0.1763, 0.5102], ["Ga", 0.5122, 0.5076, 0.51], ["Ga", 0.6672, 0.8415, 0.5098], ["Ga", 0.4867, 0.9861, 0.5102], ["Ga", 0.6643, 0.3239, 0.5105], ["Ga", 0.8301, 0.6641, 0.5059], ["Ga", 0.8337, 0.1713, 0.5019], ["N", 0.1692, 0.6708, 0.4972], ["N", 0.3361, 0.0093, 0.4963], ["N", 0.1659, 0.1647, 0.4967], ["N", 0.3312, 0.4901, 0.4984], ["N", 0.4955, 0.8264, 0.4971], ["N", 0.5062, 0.3374, 0.4973], ["N", 0.6709, 0.6778, 0.4961], ["N", 0.8342, 0.0038, 0.4958], ["N", 0.6582, 0.1553, 0.4967], ["N", 0.8298, 0.4954, 0.4973], ["N", 0.9966, 0.8329, 0.4941], ["N", 1.0, 0.3408, 0.4961], ["Ga", 0.1677, 0.6666, 0.4616], ["Ga", 0.3351, 0.003, 0.4612], ["Ga", 0.168, 0.1672, 0.4614], ["Ga", 0.3336, 0.4985, 0.4624], ["Ga", 0.4991, 0.8321, 0.4619], ["Ga", 0.5009, 0.3343, 0.4621], ["Ga", 0.6665, 0.6681, 0.4611], ["Ga", 0.8327, 0.9983, 0.4603], ["Ga", 0.663, 0.165, 0.461], ["Ga", 0.8327, 0.4984, 0.4617], ["Ga", 0.9992, 0.8329, 0.4597], ["Ga", 0.0025, 0.3366, 0.4606], ["N", 0.0, 0.5, 0.4494], ["N", 0.1667, 0.8333, 0.4494], ["N", 0.0, 0.0, 0.4494], ["N", 0.1667, 0.3333, 0.4494], ["N", 0.3333, 0.6667, 0.4494], ["N", 0.3333, 0.1667, 0.4494], ["N", 0.5, 0.5, 0.4494], ["N", 0.6667, 0.8333, 0.4494], ["N", 0.5, 0.0, 0.4494], ["N", 0.6667, 0.3333, 0.4494], ["N", 0.8333, 0.6667, 0.4494], ["N", 0.8333, 0.1667, 0.4494], ["Ga", 0.0, 0.5, 0.414], ["Ga", 0.1667, 0.8333, 0.414], ["Ga", 0.0, 0.0, 0.414], ["Ga", 0.1667, 0.3333, 0.414], ["Ga", 0.3333, 0.6667, 0.414], ["Ga", 0.3333, 0.1667, 0.414], ["Ga", 0.5, 0.5, 0.414], ["Ga", 0.6667, 0.8333, 0.414], ["Ga", 0.5, 0.0, 0.414], ["Ga", 0.6667, 0.3333, 0.414], ["Ga", 0.8333, 0.6667, 0.414], ["Ga", 0.8333, 0.1667, 0.414], ["N", 0.1667, 0.6667, 0.4024], ["N", 0.3333, 1.0, 0.4024], ["N", 0.1667, 0.1667, 0.4024], ["N", 0.3333, 0.5, 0.4024], ["N", 0.5, 0.8333, 0.4024], ["N", 0.5, 0.3333, 0.4024], ["N", 0.6667, 0.6667, 0.4024], ["N", 0.8333, 1.0, 0.4024], ["N", 0.6667, 0.1667, 0.4024], ["N", 0.8333, 0.5, 0.4024], ["N", 0.0, 0.8333, 0.4024], ["N", 1.0, 0.3333, 0.4024], ["Ga", 0.1667, 0.6667, 0.3669], ["Ga", 0.3333, 1.0, 0.3669], ["Ga", 0.1667, 0.1667, 0.3669], ["Ga", 0.3333, 0.5, 0.3669], ["Ga", 0.5, 0.8333, 0.3669], ["Ga", 0.5, 0.3333, 0.3669], ["Ga", 0.6667, 0.6667, 0.3669], ["Ga", 0.8333, 1.0, 0.3669], ["Ga", 0.6667, 0.1667, 0.3669], ["Ga", 0.8333, 0.5, 0.3669], ["Ga", 0.0, 0.8333, 0.3669], ["Ga", 1.0, 0.3333, 0.3669], ["N", 0.0, 0.5, 0.3554], ["N", 0.1667, 0.8333, 0.3554], ["N", 0.0, 0.0, 0.3554], ["N", 0.1667, 0.3333, 0.3554], ["N", 0.3333, 0.6667, 0.3554], ["N", 0.3333, 0.1667, 0.3554], ["N", 0.5, 0.5, 0.3554], ["N", 0.6667, 0.8333, 0.3554], ["N", 0.5, 0.0, 0.3554], ["N", 0.6667, 0.3333, 0.3554], ["N", 0.8333, 0.6667, 0.3554], ["N", 0.8333, 0.1667, 0.3554], ["Ga", 0.0, 0.5, 0.3199], ["Ga", 0.1667, 0.8333, 0.3199], ["Ga", 0.0, 0.0, 0.3199], ["Ga", 0.1667, 0.3333, 0.3199], ["Ga", 0.3333, 0.6667, 0.3199], ["Ga", 0.3333, 0.1667, 0.3199], ["Ga", 0.5, 0.5, 0.3199], ["Ga", 0.6667, 0.8333, 0.3199], ["Ga", 0.5, 0.0, 0.3199], ["Ga", 0.6667, 0.3333, 0.3199], ["Ga", 0.8333, 0.6667, 0.3199], ["Ga", 0.8333, 0.1667, 0.3199], ["N", 0.1667, 0.6667, 0.3083], ["N", 0.3333, 1.0, 0.3083], ["N", 0.1667, 0.1667, 0.3083], ["N", 0.3333, 0.5, 0.3083], ["N", 0.5, 0.8333, 0.3083], ["N", 0.5, 0.3333, 0.3083], ["N", 0.6667, 0.6667, 0.3083], ["N", 0.8333, 1.0, 0.3083], ["N", 0.6667, 0.1667, 0.3083], ["N", 0.8333, 0.5, 0.3083], ["N", 0.0, 0.8333, 0.3083], ["N", 1.0, 0.3333, 0.3083], ["H", 0.3333, 1.0, 0.2899], ["H", 0.1667, 0.1667, 0.2899], ["H", 0.3333, 0.5, 0.2899], ["H", 0.5, 0.8333, 0.2899], ["H", 0.6667, 0.6667, 0.2899], ["H", 0.6667, 0.1667, 0.2899], ["H", 0.8333, 0.5, 0.2899], ["H", 0.0, 0.8333, 0.2899], ["H", 1.0, 0.3333, 0.2899], ["Ga", 0.0005, 0.4969, 0.0078], ["Ga", 0.1587, 0.8291, 0.002], ["Ga", 0.9992, 0.001, 0.9977], ["Ga", 0.1657, 0.3425, 0.998], ["Ga", 0.3369, 0.6684, 0.0018], ["Ga", 0.3323, 0.1615, 0.9972], ["Ga", 0.5009, 0.4977, 0.9976], ["Ga", 0.6688, 0.8351, 0.002], ["Ga", 0.5008, 0.0005, 0.0023], ["Ga", 0.6655, 0.3292, 0.9954], ["Ga", 0.8388, 0.6697, 0.9995], ["Ga", 0.8331, 0.1655, 0.998], ["N", 0.1686, 0.6658, 0.0126], ["N", 0.3298, 0.9942, 0.0115], ["N", 0.1684, 0.1718, 0.0093], ["N", 0.3361, 0.5015, 0.0113], ["N", 0.5018, 0.8344, 0.0136], ["N", 0.5014, 0.33, 0.0099], ["N", 0.6696, 0.6658, 0.0105], ["N", 0.8344, 0.0023, 0.0116], ["N", 0.6678, 0.1683, 0.0109], ["N", 0.8316, 0.4983, 0.0106], ["N", 0.9981, 0.836, 0.0124], ["N", 0.9971, 0.3289, 0.0128], ["Ga", 0.1691, 0.6686, 0.0483], ["Ga", 0.3332, 0.0006, 0.047], ["Ga", 0.1672, 0.1673, 0.0454], ["Ga", 0.3339, 0.4991, 0.0465], ["Ga", 0.5007, 0.834, 0.0481], ["Ga", 0.5, 0.3325, 0.0454], ["Ga", 0.6664, 0.6658, 0.0464], ["Ga", 0.8343, 0.001, 0.0466], ["Ga", 0.668, 0.1682, 0.0463], ["Ga", 0.8295, 0.4991, 0.0471], ["Ga", 0.9989, 0.8345, 0.0472], ["Ga", 0.9999, 0.3297, 0.0479], ["N", 0.0, 0.5, 0.0586], ["N", 0.1667, 0.8333, 0.0586], ["N", 0.0, 0.0, 0.0586], ["N", 0.1667, 0.3333, 0.0586], ["N", 0.3333, 0.6667, 0.0586], ["N", 0.3333, 0.1667, 0.0586], ["N", 0.5, 0.5, 0.0586], ["N", 0.6667, 0.8333, 0.0586], ["N", 0.5, 0.0, 0.0586], ["N", 0.6667, 0.3333, 0.0586], ["N", 0.8333, 0.6667, 0.0586], ["N", 0.8333, 0.1667, 0.0586], ["Ga", 0.0, 0.5, 0.094], ["Ga", 0.1667, 0.8333, 0.094], ["Ga", 0.0, 0.0, 0.094], ["Ga", 0.1667, 0.3333, 0.094], ["Ga", 0.3333, 0.6667, 0.094], ["Ga", 0.3333, 0.1667, 0.094], ["Ga", 0.5, 0.5, 0.094], ["Ga", 0.6667, 0.8333, 0.094], ["Ga", 0.5, 0.0, 0.094], ["Ga", 0.6667, 0.3333, 0.094], ["Ga", 0.8333, 0.6667, 0.094], ["Ga", 0.8333, 0.1667, 0.094], ["N", 0.1667, 0.6667, 0.1056], ["N", 0.3333, 1.0, 0.1056], ["N", 0.1667, 0.1667, 0.1056], ["N", 0.3333, 0.5, 0.1056], ["N", 0.5, 0.8333, 0.1056], ["N", 0.5, 0.3333, 0.1056], ["N", 0.6667, 0.6667, 0.1056], ["N", 0.8333, 1.0, 0.1056], ["N", 0.6667, 0.1667, 0.1056], ["N", 0.8333, 0.5, 0.1056], ["N", 0.0, 0.8333, 0.1056], ["N", 1.0, 0.3333, 0.1056], ["Ga", 0.1667, 0.6667, 0.1411], ["Ga", 0.3333, 1.0, 0.1411], ["Ga", 0.1667, 0.1667, 0.1411], ["Ga", 0.3333, 0.5, 0.1411], ["Ga", 0.5, 0.8333, 0.1411], ["Ga", 0.5, 0.3333, 0.1411], ["Ga", 0.6667, 0.6667, 0.1411], ["Ga", 0.8333, 1.0, 0.1411], ["Ga", 0.6667, 0.1667, 0.1411], ["Ga", 0.8333, 0.5, 0.1411], ["Ga", 0.0, 0.8333, 0.1411], ["Ga", 1.0, 0.3333, 0.1411], ["N", 0.0, 0.5, 0.1527], ["N", 0.1667, 0.8333, 0.1527], ["N", 0.0, 0.0, 0.1527], ["N", 0.1667, 0.3333, 0.1527], ["N", 0.3333, 0.6667, 0.1527], ["N", 0.3333, 0.1667, 0.1527], ["N", 0.5, 0.5, 0.1527], ["N", 0.6667, 0.8333, 0.1527], ["N", 0.5, 0.0, 0.1527], ["N", 0.6667, 0.3333, 0.1527], ["N", 0.8333, 0.6667, 0.1527], ["N", 0.8333, 0.1667, 0.1527], ["Ga", 0.0, 0.5, 0.1881], ["Ga", 0.1667, 0.8333, 0.1881], ["Ga", 0.0, 0.0, 0.1881], ["Ga", 0.1667, 0.3333, 0.1881], ["Ga", 0.3333, 0.6667, 0.1881], ["Ga", 0.3333, 0.1667, 0.1881], ["Ga", 0.5, 0.5, 0.1881], ["Ga", 0.6667, 0.8333, 0.1881], ["Ga", 0.5, 0.0, 0.1881], ["Ga", 0.6667, 0.3333, 0.1881], ["Ga", 0.8333, 0.6667, 0.1881], ["Ga", 0.8333, 0.1667, 0.1881], ["N", 0.1667, 0.6667, 0.1997], ["N", 0.3333, 1.0, 0.1997], ["N", 0.1667, 0.1667, 0.1997], ["N", 0.3333, 0.5, 0.1997], ["N", 0.5, 0.8333, 0.1997], ["N", 0.5, 0.3333, 0.1997], ["N", 0.6667, 0.6667, 0.1997], ["N", 0.8333, 1.0, 0.1997], ["N", 0.6667, 0.1667, 0.1997], ["N", 0.8333, 0.5, 0.1997], ["N", 0.0, 0.8333, 0.1997], ["N", 1.0, 0.3333, 0.1997], ["H", 0.3333, 1.0, 0.2182], ["H", 0.1667, 0.1667, 0.2182], ["H", 0.3333, 0.5, 0.2182], ["H", 0.5, 0.8333, 0.2182], ["H", 0.6667, 0.6667, 0.2182], ["H", 0.6667, 0.1667, 0.2182], ["H", 0.8333, 0.5, 0.2182], ["H", 0.0, 0.8333, 0.2182], ["H", 1.0, 0.3333, 0.2182], ["O", 0.7893, 0.7923, 0.6393], ["O", 0.021, 0.5181, 0.6898], ["O", 0.9082, 0.0188, 0.5902], ["O", 0.8844, 0.991, 0.9126], ["Ca", 0.6703, 0.1398, 0.9419], ["O", 0.4268, 0.9385, 0.5417], ["O", 0.6873, 0.5824, 0.6891], ["O", 0.9933, 0.9097, 0.6874], ["O", 0.8878, 0.6991, 0.5392], ["O", 0.2911, 0.4492, 0.7397], ["O", 0.9599, 0.3022, 0.9166], ["Ca", 0.5471, 0.3246, 0.6622], ["Ca", 0.1742, 0.4236, 0.8967], ["O", 0.1318, 0.2415, 0.8695], ["Ca", 0.0235, 0.2298, 0.6127], ["O", 0.5716, 0.6782, 0.5918], ["B", 0.9973, 0.7024, 0.9562], ["Ca", 0.4366, 0.0937, 0.713], ["O", 0.6869, 0.9137, 0.689], ["Ca", 0.0338, 0.1798, 0.9435], ["Ca", 0.5647, 0.6778, 0.6611], ["Ca", 0.748, 0.7514, 0.5629], ["Ca", 0.4751, 0.1295, 0.564], ["O", 0.4554, 0.1934, 0.9072], ["Ca", 0.3041, 0.925, 0.9475], ["O", 0.2452, 0.6827, 0.5932], ["O", 0.3097, 0.7486, 0.8613], ["Ca", 0.8017, 0.1097, 0.5653], ["O", 0.7964, 0.1249, 0.6389], ["O", 0.4847, 0.9951, 0.9161], ["O", 0.5704, 0.3413, 0.5927], ["Ca", 0.4542, 0.4837, 0.7108], ["Ca", 0.9343, 0.3428, 0.6598], ["O", 0.5807, 0.6921, 0.7313], ["O", 0.4938, 0.4931, 0.9651], ["O", 0.7949, 0.4575, 0.6481], ["O", 0.2177, 0.2415, 0.7986], ["Ca", 0.2783, 0.088, 0.7836], ["Ca", 0.9099, 0.1605, 0.8846], ["Ca", 0.9582, 0.4185, 0.9481], ["Ca", 0.1984, 0.7393, 0.5567], ["Ca", 0.1404, 0.1226, 0.5638], ["O", 0.9691, 0.9428, 0.5396], ["O", 0.4637, 0.4562, 0.6401], ["B", 0.2116, 0.6095, 0.8552], ["O", 0.6775, 0.3212, 0.9623], ["O", 0.5556, 0.0055, 0.7337], ["O", 0.0391, 0.2385, 0.6819], ["O", 0.9065, 0.3357, 0.5899], ["Ca", 0.4781, 0.8108, 0.8936], ["Ca", 0.3456, 0.2185, 0.6144], ["O", 0.3788, 0.7198, 0.9687], ["Ca", 0.7995, 0.4566, 0.6932], ["O", 0.1341, 0.8693, 0.5373], ["Ca", 0.7689, 0.1161, 0.714], ["Ca", 0.689, 0.2274, 0.6134], ["Ca", 0.0205, 0.8983, 0.6104], ["Ca", 0.2341, 0.6763, 0.667], ["Ca", 0.339, 0.5286, 0.9448], ["Ca", 0.6778, 0.5613, 0.6149], ["B", 0.9978, 0.8348, 0.539], ["Ca", 0.9071, 0.7099, 0.6608], ["O", 0.2606, 0.9591, 0.9054], ["O", 0.3437, 0.2269, 0.6874], ["O", 0.6318, 0.838, 0.9682], ["B", 0.4053, 0.0525, 0.9081], ["O", 0.8693, 0.6749, 0.9658], ["O", 0.4573, 0.1171, 0.6395], ["O", 0.676, 0.2821, 0.5421], ["B", 0.7503, 0.9104, 0.9022], ["O", 0.3462, 0.2117, 0.543], ["O", 0.3767, 0.9719, 0.7966], ["O", 0.2485, 0.1214, 0.7445], ["O", 0.6599, 0.226, 0.6921], ["O", 0.354, 0.5733, 0.6866], ["Ca", 0.7748, 0.7897, 0.7087], ["Ca", 0.4574, 0.6054, 0.7642], ["Ca", 0.1214, 0.116, 0.7098], ["O", 0.1424, 0.3934, 0.9673], ["O", 0.0079, 0.6506, 0.9346], ["Ca", 0.1189, 0.413, 0.7112], ["O", 0.6843, 0.8903, 0.5422], ["Ca", 0.819, 0.4674, 0.5651], ["O", 0.2316, 0.555, 0.8339], ["Ca", 0.2379, 0.1596, 0.8955], ["O", 0.2394, 0.338, 0.59], ["O", 0.4689, 0.7625, 0.7879], ["Ca", 0.1909, 0.3327, 0.8319], ["O", 0.9754, 0.9864, 0.9656], ["O", 0.5945, 0.0199, 0.59], ["O", 0.8883, 0.6578, 0.5942], ["O", 0.8506, 0.1883, 0.9655], ["O", 0.3148, 0.6285, 0.5431], ["O", 0.2474, 0.0185, 0.5918], ["Ca", 0.4794, 0.8057, 0.711], ["Ca", 0.3516, 0.784, 0.8177], ["Ca", 0.2335, 0.0014, 0.6634], ["O", 0.2909, 0.6382, 0.9139], ["Ca", 0.4903, 0.8037, 0.565], ["O", 0.1337, 0.4578, 0.6372], ["Ca", 0.1294, 0.4378, 0.5649], ["O", 0.262, 0.3153, 0.9227], ["O", 0.7115, 0.9609, 0.8826], ["Ca", 0.448, 0.4178, 0.5678], ["Ca", 0.3512, 0.5743, 0.6142], ["O", 0.0752, 0.258, 0.5404], ["O", 0.6529, 0.7886, 0.9132], ["Ca", 0.7964, 0.8178, 0.9448], ["O", 0.1008, 0.5335, 0.8704], ["B", 0.5081, 0.8384, 0.9675], ["Ca", 0.4705, 0.3141, 0.9431], ["Ca", 0.5293, 0.9636, 0.7729], ["Ca", 0.6897, 0.9029, 0.6148], ["O", 0.0145, 0.5243, 0.5431], ["Ca", 0.9111, 0.022, 0.6618], ["O", 0.5101, 0.9662, 0.9681], ["O", 0.1309, 0.1186, 0.6376], ["Ca", 0.0292, 0.5799, 0.6146], ["O", 0.124, 0.7897, 0.6401], ["O", 0.1203, 0.7807, 0.9695], ["O", 0.34, 0.1241, 0.9653], ["O", 0.5844, 0.555, 0.5406], ["O", 0.4681, 0.7935, 0.6392], ["O", 0.3648, 0.9065, 0.6865], ["Ca", 0.5687, 0.0114, 0.6627], ["Ca", 0.2431, 0.3407, 0.6606], ["Ca", 0.1488, 0.7056, 0.8983], ["Ca", 0.3475, 0.9002, 0.6143], ["Ca", 0.156, 0.255, 0.7598], ["O", 0.9824, 0.1943, 0.7326]]}, "definitions": "The barrier for holes is the channel's valence edge less the insulator's, and that for electrons is the insulator's conduction edge less the channel's. By our own rule, the glass's valence edge passes over one filled level for every 20 anions, which in oxides usually puts it 0.2 to 0.7 eV under the highest, and with nitrogen can put it further. Its conduction edge passes over up to as many empty levels that are spread over fewer than ten atoms.", "run_times": ["r²SCAN and HSE06 on the channel's crystal (4 atoms): 11 s on 16 vCPUs (Intel Xeon).", "melt, quench and vibrations of the glass with PET-MAD, 6 runs (115 atoms): 970 to 2,468 s each on 4 vCPUs (AMD EPYC, Intel Xeon).", "r²SCAN relaxation of the glass in the DFT code, 6 runs (115 atoms): 126 to 881 s each on 16 vCPUs (AMD EPYC).", "levels of the glass in the DFT code, once with HSE06 and twice with dielectric-dependent PBE0, 6 runs (115 atoms): 357 to 658 s each on 16 vCPUs (AMD EPYC, Intel Xeon).", "melt and quench of the insulator on the channel with PET-MAD, 10 runs (298 atoms): 792 to 4,414 s each on 16 vCPUs (AMD EPYC, Intel Xeon).", "r²SCAN relaxation of the stack in the DFT code, 10 runs (388 atoms): 609 to 1,426 s each on 16 vCPUs (AMD EPYC, Intel Xeon)."]}